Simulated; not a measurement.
{"formula": "Zr2ZnAs", "space_group": "Amm2", "property": "orbital make-up of the electronic states", "method": {"name": "r²SCAN, with Löwdin's projections of the states", "program": "our DFT code", "known_error": "In our tests on 61 crystals, our DFT code and VASP agreed within 0.05 eV on a centre and 1 point on a share nine times in ten, but another choice of orbitals often changes a share by 10 to 60% of itself, and typically moves a centre by 0.1 eV, or by 0.3 for an early metal's d and 0.7 for a metal's p."}, "notes": ["Our DFT code projects the states on free atoms' orbitals, made orthogonal by Löwdin's method, and our own script averages over energy, so counts and shares are approximate.", "A shell's centre is the mean energy of the middle 80% of its filled states, over all its element's atoms, and its marks are the means around their 10% and 90% points. Its count includes its share of the bonds, so a formally empty shell has one too.", "In our tests against measurement (in arXiv:1505.05245 and arXiv:2007.11150), r²SCAN put the d states of Zn and Cd 1.6 to 3.2 eV too high.", "Energies are from the Fermi level, and states are counted down to −17 eV. A shell may have gaps between its marks, so its centre is a mean and needn't be a level. Weight in a distant band can pull a mark far out, and the centre too.", "Densities of states are of both spins, and are converged to about 5%, except beside narrow peaks and in dips. Those at the Fermi level are averaged over about 0.1 eV, so beside a steep edge they take in its tail.", "The rest of the states lies in shells that aren't named, such as most elements' outer s, or in no orbital, as between the atoms. Most metals' empty p shells aren't projected on, so their neighbours' counts and shares take in part of that weight."], "values": {"filled_shells": {"Zr 4d": {"electrons_per_atom": 3.3, "centre_eV": -1.98, "lower_mark_eV": -6.1, "upper_mark_eV": -0.4}, "Zn 3d": {"electrons_per_atom": 9.9, "centre_eV": -7.61, "lower_mark_eV": -7.8, "upper_mark_eV": -7.4}, "As 4s": {"electrons_per_atom": 1.5, "centre_eV": -12.34, "lower_mark_eV": -12.8, "upper_mark_eV": -9.2}, "As 4p": {"electrons_per_atom": 3.9, "centre_eV": -4.24, "lower_mark_eV": -6.6, "upper_mark_eV": -2.5}}, "states_at_the_fermi_level_per_eV_per_atom": 0.55, "mean_states_per_eV_per_atom_in_ranges_from_the_fermi_level": {"−1.5 to 0 eV": 0.71, "−0.3 to 0 eV": 0.51, "0 to 0.3 eV": 0.48, "0 to 1.5 eV": 0.47}, "shares_at_the_fermi_level_percent": {"Zr 4d": 87, "As 4p": 2, "Zn 3d": 1, "the rest": 9}, "states_at_the_fermi_level_per_eV_per_atom_of_its_element": {"Zr 4d": 0.96, "Zn 3d": 0.031, "As 4s": 0.006, "As 4p": 0.049}}, "structure": {"cell": {"a": 3.84, "b": 3.796, "c": 10.207}, "sites": [["Zr", "2a", 0, 0, 0], ["Zr", "2b", 0.5, 0, 0.2942], ["Zn", "2a", 0, 0, 0.7333], ["As", "2b", 0.5, 0, 0.57]], "relaxed_in": "r²SCAN", "starting_structure": "a calculated one from the Alexandria database"}, "ground_state": {"method": "r²SCAN", "program": "our DFT code", "energy_above_hull_meV_per_atom": 56, "magnetic_order": "none"}, "notes_on_the_results": {"notes": ["Within 1.5 eV of the Fermi level the density of states, per eV and atom and averaged over about 0.1 eV, is highest (1.08) at −1.15 eV. It stays above half of that from −1.58 to −0.28 eV, which reaches beyond those 1.5 eV. Within 1.5 eV of the Fermi level it is lowest (0.30) at +0.55 eV.", "The remaining notes are on the crystal's structure and ground state.", "Another structure of this formula, one from Alexandria in space group P2_1/m, lies 16 meV per atom below the crystal."]}, "run_times": {"this_property": ["Our DFT code, r²SCAN single point with density of states (4 atoms, 900 k-points, 5,508-point k-mesh for the density of states): 28 s on 16 vCPUs (Intel Xeon)."]}}